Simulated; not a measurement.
{"subject": "Diffusion of one Fe adatom on bare MgO(100)", "series": ["Adatoms on bare MgO(100), in which the adatom changes", "Fe adatoms on bare faces of compounds and semiconductors, in which the substrate changes"], "substrate": "The cell has Mg₄₈O₄₈ and one adatom, in 11.87 × 11.87 Å at 90°, and is 19.7 Å high. The slab was cut from the bulk crystal, with 3 planes, of which the lowest is held. Its back is bare. Its lattice constants are r²SCAN+rVV10's. The clean slab was relaxed in each semilocal method, also from one random shake, which found nothing lower by over 0.02 eV.", "method": {"r²SCAN+rVV10": "Plane-wave PAW in the DFT code, with a cutoff of 570 eV (the middle of a smooth one), 2 × 2 k-points shifted off Γ, Gaussian smearing of 0.01 eV extrapolated to zero, and a dipole correction. Spin is collinear, with a free moment. Each site and saddle is converged to 0.03 eV/Å on DFT's own forces, and each saddle's DFT curvature along its path is negative or nearly zero, unless a doubt says otherwise. Forces had an SCF tolerance of 1e-6 eV an atom, which is looser than the default. Each energy had the default, and the program's search for lower electronic states.", "rev-vdW-DF2": "Converged in the same way in the same cell, with a cutoff of 510 eV. Its points began at r²SCAN+rVV10's, and it had no search of its own for other sites or paths.", "PBEsol": "Converged in the same way in the same cell, with a cutoff of 510 eV. Its points began at r²SCAN+rVV10's, and it had no search of its own for other sites or paths.", "HSE06+D3(BJ)": "Single points on r²SCAN+rVV10's structures, at 510 eV, with the search for lower electronic states. D3 has its published weights, under which its coefficients can jump along a path, so the barriers are HSE06's without it. Only each route's highest saddle was repeated.", "search": "The learned potential PET-OMat-S v1.0.0 and then PET-OMAD-S v1.0.0, corrected to this case's 15 r²SCAN+rVV10 points, proposed the structures. From 6 unlike places it found 2 sites and traced 1 path between sites. Exchange with the surface's atoms isn't covered. Every energy here is DFT's, but which sites a saddle joins, and the stability of each point in other directions, rest on that corrected potential. One more round let routes stop at minima beneath the surface that lie above the lowest site, and gave no clearly lower route on the corrected potential.", "left_out": "The energies have no zero-point or thermal part, and no spin–orbit coupling. The cell is neutral, and the surface has no defects but those named."}, "known_errors": ["Against 87 measured barriers on flat faces, mostly of metals, r²SCAN+rVV10's median error is 26% (0.08 eV), more often too high than too low, which misses our mark of 20%. Between cases that share an adatom or a substrate and differ by over 0.1 eV, it has the right order in 169 of 186 pairs, with a mean error of 47% of the mean difference. The measurements have errors too, and those of different laboratories sometimes differ severalfold. Only 9 of them aren't on metals (Ge(001), Si(001), TiO2(110), graphene), and there the median error is 31% (0.09 eV), or 26% in PBEsol.", "Against 26 measured adsorption energies of metal atoms, nearly all on metals, r²SCAN+rVV10's median error is 26% (0.53 eV; always guessing the measured median gives 15%), and it binds too strongly in 21. That misses our mark of 10%.", "A harder search from other starts, begun on another potential, was made for 19 random cases of this sort (4 slower ones, on the less symmetric faces above all, had not ended, and may do worse). It changed 1 of 18 barriers by over 0.03 eV (+0.12 eV), and 3 more had a value in only one of the searches. Rearranged structures are only met by chance, and it met one over 0.1 eV below the usual search's lowest in 4 of those cases. In one its lowest site was 0.1 eV (3%) lower.", "Thicker or wider slabs of this sort weren't tried with an adatom."], "meanings": "An adsorption energy is from the clean slab and the free atom, and is negative where the atom binds. A barrier for hopping is the highest saddle on the lowest route that was found from the adatom's lowest site to a copy of it, less that site's energy. A structure counts as rearranged, and not as a site, if an atom of the slab has left its place, or if the adatom lies over 2 Å below where it would touch the slab from above (by covalent radii).", "energies_eV": {"barrier for hopping, in the easiest direction": {"r²SCAN+rVV10": 0.838, "rev-vdW-DF2": 0.724, "PBEsol": 0.708, "HSE06": 0.839}, "adsorption energy": {"r²SCAN+rVV10": -1.708, "rev-vdW-DF2": -1.443, "PBEsol": -1.671, "HSE06+D3(BJ)": -1.441}}, "agreement_between_methods": ["The barrier for hopping spans 0.131 eV among these 4 methods, or 17% of their mean size.", "The adsorption energy spans 0.267 eV among these 4 methods, or 17% of their mean size.", "They agree on the sign of each energy that more than one of them gives."], "rates_per_second": {"about": "At 25, 100, 250 and 400 °C, for crossing one copy of that saddle from the site that its barrier counts from, by transition-state theory with no tunnelling or recrossing. Every method takes r²SCAN+rVV10's prefactors, which treat the adatom alone, on a held slab, as a quantum harmonic oscillator. The prefactors haven't been checked against measurements, and an error of 0.1 eV in a barrier changes a rate 49-fold at 25 °C and 5.6-fold at 400 °C.", "hopping, in the easiest direction": {"prefactor": "2.0e12, 2.0e12, 2.0e12, 1.9e12 (from vibrations of 2.2, 2.2 and 7.2 THz at the site, and 4.1 and 4.3 THz across the saddle)", "r²SCAN+rVV10": "1.4e-2, 9.5e0, 1.7e4, 1.0e6", "rev-vdW-DF2": "1.1e0, 3.3e2, 2.1e5, 7.4e6", "PBEsol": "2.1e0, 5.4e2, 3.0e5, 9.7e6", "HSE06": "1.3e-2, 9.2e0, 1.6e4, 1.0e6", "fastest_over_slowest": "1.6e2, 59, 18, 9.6"}}, "routes_in_r²SCAN+rVV10": {"barrier for hopping, in the easiest direction": "Routes of this height span the whole plane. On the corrected potential one of them has 1 move, of 3.0 Å, and advances by (3.0, 0.0) Å."}, "sites_and_saddles_in_r²SCAN+rVV10": {"lowest site": {"nearest_neighbours_A": "1 O at 1.89, 4 Mg at 2.97", "height_over_the_clean_slab's_outermost_atom_A": 2.0, "most_displaced_atom_of_the_slab": "O, by 0.11 Å", "adatom's_Bader_charge_e": -0.08, "adatom's_Hirshfeld_moment_muB": 3.86, "cell's_moment_muB": 4.0, "highest_filled_and_lowest_empty_level_at_the_sampled_k_points_from_the_vacuum_eV": {"r²SCAN+rVV10": [-4.07, -1.8], "HSE06+D3(BJ)": [-4.18, -1.63]}, "atoms_around_the_adatom_A": "Fe 0.00 0.00 0.00; O 0.00 0.00 -1.89; Mg -1.54 1.54 -2.02; Mg -1.54 -1.54 -2.02; Mg 1.54 1.54 -2.02; Mg 1.54 -1.54 -2.02; O -2.97 0.00 -2.02; O 0.00 2.97 -2.02; O 0.00 -2.97 -2.02; O 2.97 0.00 -2.02; Mg 0.00 0.00 -4.14"}, "saddle of the hop": {"energy_over_the_lowest_site_eV": 0.838, "nearest_neighbours_A": "2 O at 2.31, 2 Mg at 2.54", "height_over_the_clean_slab's_outermost_atom_A": 1.9, "most_displaced_atom_of_the_slab": "Mg, by 0.13 Å", "adatom's_Bader_charge_e": -0.05, "adatom's_Hirshfeld_moment_muB": 3.83, "cell's_moment_muB": 4.0, "highest_filled_and_lowest_empty_level_at_the_sampled_k_points_from_the_vacuum_eV": {"r²SCAN+rVV10": [-3.62, -2.25], "HSE06+D3(BJ)": [-3.95, -1.73]}, "adatom's_rough_share_of_the_motion_along_the_path": 0.88, "atoms_around_the_adatom_A": "Fe 0.00 0.00 0.00; O 1.46 0.00 -1.79; O -1.46 0.00 -1.80; Mg 0.00 -1.61 -1.96; Mg 0.00 1.61 -1.96; Mg 2.97 -1.50 -1.91; Mg 2.97 1.50 -1.91; Mg -2.97 -1.50 -1.91; Mg -2.97 1.50 -1.91; O 1.49 -2.99 -1.93; O -1.50 -2.99 -1.93; O 1.49 3.00 -1.93; O -1.50 3.00 -1.93"}}, "clean_surface": {"band_edges_on_a_Γ_centred_2x2_mesh_from_the_vacuum_eV": {"r²SCAN+rVV10": [-5.46, -1.36], "HSE06+D3(BJ)": [-6.11, -1.22]}, "the_same_at_the_k_points_of_the_adatom's_runs,_which_can_miss_the_edges": {"r²SCAN+rVV10": [-5.54, -1.15], "HSE06+D3(BJ)": [-6.19, -1.01]}}, "free_atom": {"moment_muB": {"r²SCAN+rVV10": 4.0, "rev-vdW-DF2": 4.0, "PBEsol": 4.0, "HSE06+D3(BJ)": 4.0}}, "run_times": ["r²SCAN+rVV10 relaxation of a clean slab (96 atoms): 101 s on 16 vCPUs (AMD EPYC).", "search for sites and paths on the learned potential PET-OMat-S v1.0.0 (97 atoms): 51 s on 8 vCPUs (Intel Xeon).", "r²SCAN+rVV10 single points that steer the search in the DFT code, 5 runs (97 atoms): 19 to 34 s each on one H100.", "search for sites and paths on the learned potential PET-OMAD-S v1.0.0, corrected to the DFT points so far, 3 runs (97 atoms): 79 to 464 s each on 8 vCPUs (AMD EPYC, Intel Xeon).", "r²SCAN+rVV10 points that settle a minimum, and its search for lower states, in the DFT code (97 atoms): 45 s on one H100.", "r²SCAN+rVV10 points that settle a saddle, and its search for lower states, in the DFT code (97 atoms): 52 s on one H100.", "r²SCAN+rVV10 single point of a clean slab, with the search for lower states, in the DFT code (96 atoms): 78 s on 16 vCPUs (AMD EPYC).", "r²SCAN+rVV10 states of a free atom in the DFT code (1 atoms): 213 s on 8 vCPUs (AMD EPYC).", "r²SCAN+rVV10 single point of a clean slab, for its band edges, in the DFT code (96 atoms): 11 s on one H200.", "r²SCAN+rVV10 single points for the adatom's vibrations in the DFT code, 2 runs (97 atoms): 32 to 36 s each on one H100.", "rev-vdW-DF2 relaxation of a clean slab, 2 runs (96 atoms): 23 to 86 s each on 16 vCPUs (AMD EPYC).", "rev-vdW-DF2 single point of a clean slab, with the search for lower states, in the DFT code (96 atoms): 56 s on 16 vCPUs (AMD EPYC).", "rev-vdW-DF2 states of a free atom in the DFT code (1 atoms): 270 s on 8 vCPUs (AMD EPYC).", "rev-vdW-DF2 points that settle a minimum, and its search for lower states, in the DFT code (97 atoms): 52 s on one H100.", "rev-vdW-DF2 points that settle a saddle, and its search for lower states, in the DFT code (97 atoms): 59 s on one H100.", "PBEsol relaxation of a clean slab, 2 runs (96 atoms): 11 to 59 s each on 16 vCPUs (AMD EPYC).", "PBEsol single point of a clean slab, with the search for lower states, in the DFT code (96 atoms): 64 s on 16 vCPUs (AMD EPYC).", "PBEsol states of a free atom in the DFT code (1 atoms): 42 s on 8 vCPUs (AMD EPYC).", "PBEsol points that settle a minimum, and its search for lower states, in the DFT code (97 atoms): 27 s on one H100.", "PBEsol points that settle a saddle, and its search for lower states, in the DFT code (97 atoms): 42 s on one H100.", "HSE06+D3(BJ) single point of a clean slab, with the search for lower states, in the DFT code (96 atoms): 37 s on one H200.", "HSE06+D3(BJ) states of a free atom in the DFT code (1 atoms): 283 s on 8 vCPUs (Intel Xeon).", "HSE06+D3(BJ) single point of a clean slab, for its band edges, in the DFT code (96 atoms): 11 s on one H200.", "HSE06+D3(BJ) single points, with the search for lower states, in the DFT code (97 atoms): 99 s on one H100."]}